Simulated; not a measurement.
{"formula": "FeOTe", "space_group": "Cmmm", "property": "orbital make-up of the electronic states", "method": {"name": "r²SCAN, with Löwdin's projections of the states", "program": "our DFT code", "known_error": "In our tests on 61 crystals, our DFT code and VASP agreed within 0.05 eV on a centre and 1 point on a share nine times in ten, but another choice of orbitals often changes a share by 10 to 60% of itself, and typically moves a centre by 0.1 eV, or by 0.3 for an early metal's d and 0.7 for a metal's p."}, "notes": ["Our DFT code projects the states on free atoms' orbitals, made orthogonal by Löwdin's method, and our own script averages over energy, so counts and shares are approximate.", "A shell's centre is the mean energy of the middle 80% of its filled states, over all its element's atoms, and its marks are the means around their 10% and 90% points. Its count includes its share of the bonds, so a formally empty shell has one too.", "What a shell has below the lowest energy that is counted, as in the 2s bands of N, O and F, is left out, so its count can be short.", "Energies are from the Fermi level, and states are counted down to −12 eV, or −17 for Te 5s. A shell may have gaps between its marks, so its centre is a mean and needn't be a level. Weight in a distant band can pull a mark far out, and the centre too.", "Densities of states are of both spins, and are converged to about 5%, except beside narrow peaks and in dips. Those at the Fermi level are averaged over about 0.1 eV, so beside a steep edge they take in its tail.", "The rest of the states lies in shells that aren't named, such as most elements' outer s, or in no orbital, as between the atoms. Most metals' empty p shells aren't projected on, so their neighbours' counts and shares take in part of that weight.", "These states are calculated without spin–orbit coupling, which would split Te 5p.", "The remaining notes are on the crystal's structure and ground state.", "Without a U, r²SCAN can turn an insulating oxide or halide with moments into a metal.", "r²SCAN can give a metal moments that are too large, or that the real one lacks, and can choose the wrong order."], "caution": "The crystal's structure or ground state is in some doubt; see the notes after the results.", "structure": {"cell": {"a": 3.868, "b": 4.494, "c": 5.869}, "sites": [["Fe", "2a", 0, 0, 0], ["O", "2b", 0.5, 0, 0], ["Te", "2d", 0, 0, 0.5]], "relaxed_in": "r²SCAN", "starting_structure": "a calculated one from the Alexandria database"}, "values": {"filled_shells": {"Fe 3d": {"electrons_per_atom": 6.1, "centre_eV": -3.93, "lower_mark_eV": -6.3, "upper_mark_eV": -1.0}, "O 2p": {"electrons_per_atom": 5.2, "centre_eV": -4.55, "lower_mark_eV": -6.8, "upper_mark_eV": -1.9}, "Te 5s": {"electrons_per_atom": 1.9, "centre_eV": -11.76, "lower_mark_eV": -14.0, "upper_mark_eV": -6.2}, "Te 5p": {"electrons_per_atom": 4.0, "centre_eV": -3.47, "lower_mark_eV": -6.3, "upper_mark_eV": -1.0}}, "states_at_the_fermi_level_per_eV_per_atom": 0.51, "mean_states_per_eV_per_atom_in_ranges_from_the_fermi_level": {"−1.5 to 0 eV": 0.38, "−0.3 to 0 eV": 0.53, "0 to 0.3 eV": 0.55, "0 to 1.5 eV": 0.62}, "shares_at_the_fermi_level_percent": {"Fe 3d": 75, "Te 5p": 17, "O 2p": 5, "Te 5s": 2, "the rest": 2}, "states_at_the_fermi_level_per_eV_per_atom_of_its_element": {"Fe 3d": 1.13, "O 2p": 0.077, "Te 5s": 0.024, "Te 5p": 0.26}}, "ground_state": {"method": "r²SCAN", "program": "our DFT code", "energy_above_hull_meV_per_atom": 214, "magnetic_order": "antiferromagnetic"}, "notes_on_the_results": {"notes": ["Within 1.5 eV of the Fermi level the density of states, per eV and atom and averaged over about 0.1 eV, is highest (1.54) at +1.30 eV. Within 1.5 eV of the Fermi level it is lowest (0.16) at +0.55 eV.", "The remaining notes are on the crystal's structure and ground state.", "The crystal's relaxation began in space group Pmmn with 6 atoms in the primitive cell, and ended within 0.03 Å of the higher symmetry of space group Cmmm.", "Another structure of this formula, one from Alexandria in space group Amm2, lies 49 meV per atom below the crystal."]}, "run_times": {"this_property": ["Our DFT code, r²SCAN single point with density of states (12 atoms, 7×7×7 k-mesh, 13×13×13 k-mesh for the density of states, spin-polarised): 92 s on 16 vCPUs (AMD EPYC)."]}}